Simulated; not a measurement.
{"formula": "Hf4Fe3Ir", "space_group": "Pmmm", "property": "electric field gradients and quadrupole couplings", "method": {"name": "r²SCAN", "program": "dft", "known_error": "These runs use the DFT code's usual PAW data, as the ground state did."}, "notes": ["The gradients are for atoms at rest. Vzz is the tensor's principal value of largest size. A coupling is the size of eQVzz/h, for the isotope's tabulated quadrupole moment Q (Stone, IAEA, INDC(NDS)-0833, 2021). A site's number counts its element's sites in the structure's order.", "Spin–orbit coupling is left out, which can move the gradients at and beside Hf and Ir. In our tests it moved some heavy elements' by next to nothing, and Bi's in Bi₂Se₃ by over half.", "The gradients are those of the magnetic state, whose order, uneven filling of the orbitals or slight distortion can give a site a gradient or an asymmetry that the structure's symmetry forbids. Where it makes a site's atoms differ, the largest is given. An NQR line leaves out the hyperfine field of that order, which would split it.", "The remaining notes are on the crystal's structure and ground state.", "r²SCAN puts the magnetic metals Cr, Fe and Co too low in energy beside many of their compounds, so one that has been made can seem unstable, most of all where that element is among its competing phases.", "r²SCAN can give a metal moments that are too large, or that the real one lacks, and can choose the wrong order."], "caution": "The crystal's structure or ground state is in some doubt; see the notes after the results.", "values": {"sites": {"Hf1": {"Vzz_1e21_V_per_m2": 4.06, "asymmetry": 0.38, "isotope": "177Hf", "quadrupole_coupling_size_MHz": 331, "highest_NQR_line_MHz": 69.9}, "Hf2": {"Vzz_1e21_V_per_m2": 7.13, "asymmetry": 0.38, "isotope": "177Hf", "quadrupole_coupling_size_MHz": 581, "highest_NQR_line_MHz": 123}, "Hf3": {"Vzz_1e21_V_per_m2": 4.89, "asymmetry": 0.38, "isotope": "177Hf", "quadrupole_coupling_size_MHz": 399, "highest_NQR_line_MHz": 84.1}, "Fe1": {"Vzz_1e21_V_per_m2": 0.62, "asymmetry": 0.09}, "Fe2": {"Vzz_1e21_V_per_m2": -0.63, "asymmetry": 0.53}, "Ir": {"Vzz_1e21_V_per_m2": 16.4, "asymmetry": 0.37, "Vzz_axis": "along a", "isotope": "191Ir", "quadrupole_coupling_size_MHz": 324, "highest_NQR_line_MHz": 166}}}, "structure": {"cell": {"a": 3.199, "b": 4.494, "c": 8.943}, "sites": [["Hf", "1a", 0, 0, 0], ["Hf", "1c", 0, 0, 0.5], ["Hf", "2r", 0, 0.5, 0.2411], ["Fe", "1f", 0.5, 0.5, 0], ["Fe", "2s", 0.5, 0, 0.2508], ["Ir", "1h", 0.5, 0.5, 0.5]], "relaxed_in": "r²SCAN", "starting_structure": "a calculated one from the Alexandria database"}, "ground_state": {"method": "r²SCAN", "program": "dft", "energy_above_hull_meV_per_atom": 68, "magnetic_order": "antiferromagnetic", "kind_of_order_is_decided_in_this_method": false}, "notes_on_the_results": {"notes": ["By Löwdin's projections in the DFT code, Ir's d orbitals hold 7.96 electrons, and dxy + dx²−y² − (dxz + dyz)/2 − dz² is −0.02, with z along the axis of Vzz. These counts move charge from anions to cations, so they compare only between sites with like neighbours, and to about 0.03 electron. A positive imbalance makes Vzz more positive, but uneven p orbitals, which aren't counted, often outweigh it.", "The gradient at Ir is less sure than the known error says.", "At Hf1, Hf2, Hf3, Fe1 and Fe2, a coarser mesh of k-points may change the gradient by up to a quarter, or by 0.04 × 10²¹ V/m² where it is small.", "The remaining notes are on the crystal's structure and ground state.", "In its magnetic order, a distortion strains the crystal by up to 0.9% and shifts atoms by up to 0.01 Å, which is averaged out in the structure that is given."]}, "run_times": {"this_property": ["r²SCAN single point with electric field gradients (16 atoms, 700 k-points, spin-polarised): 3.9 min on 16 vCPUs (Intel Xeon).", "r²SCAN single point with electric field gradients on a coarser k-mesh as a check (16 atoms, 352 k-points, spin-polarised): 2.2 min on 16 vCPUs (Intel Xeon).", "r²SCAN single point (16 atoms, 400 k-points, spin-polarised): 84 s on 16 vCPUs (AMD EPYC).", "Together these used 2.0 vCPU-hours."]}}